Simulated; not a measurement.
{"formula": "BaCaAg4", "space_group": "P6/mmm", "property": "Bader charges", "method": {"name": "r²SCAN, with Bader's analysis of the density", "program": "our DFT code", "known_error": "In our tests on over 100 crystals, our DFT code's and VASP's mean charges of an element differed by 0.01 e in the median, and by about 0.3 e at most, in perchlorates, where our DFT code's match a calculation with all the electrons."}, "notes": ["A Bader charge is not an oxidation state: in a salt it's usually smaller, and in an alloy it also counts how the atoms share the space.", "Our own script averages the atoms' charges, and gives any maximum of the density on a bond between two like atoms of a non-metal or metalloid to those atoms.", "Electrons between the atoms, as in an electride, count as an atom's unless the density has a maximum there."], "values": {"mean_charges_e": {"Ba": 1.28, "Ca": 1.38, "Ag": -0.67}, "mean_basin_volumes_Å3": {"Ba": 30.5, "Ca": 14.3, "Ag": 28.4}}, "structure": {"cell": {"a": 4.808, "c": 7.921}, "sites": [["Ba", "1a", 0, 0, 0], ["Ca", "1b", 0, 0, 0.5], ["Ag", "4h", "1/3", "2/3", 0.3006]], "relaxed_in": "r²SCAN", "starting_structure": "a calculated one from the Alexandria database"}, "ground_state": {"method": "r²SCAN", "program": "our DFT code", "energy_above_hull_meV_per_atom": 0, "magnetic_order": "none"}, "run_times": {"this_property": ["Our DFT code, r²SCAN single point with Bader charges (6 atoms, 700 k-points): 15 s on 4 vCPUs (AMD EPYC)."]}}